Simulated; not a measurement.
{"formula": "Mn3O2F4", "space_group": "Pmn2_1", "property": "refractive index and optical absorption", "method": {"name": "r²SCAN+U by independent particles, moved to HSE06's gap, without excitons, local fields, phonons or spin–orbit coupling", "program": "dft", "known_error": "We have no test on magnets, and in our tests on 54 other crystals with direct gaps over 1.2 eV, it missed the refractive index measured below the gap by 3% on average."}, "notes": ["HSE06 can hold up moments and open a false gap in a compound that is really a metal, as many with one d electron or a mixed valence are.", "The onsets share the error of HSE06's gap. In our tests on 44 magnetic insulators of 3d metals, HSE06 missed the measured gap, mostly an edge of absorption, by 0.7 eV on average, and was usually too wide.", "Coordinates of k are in the reciprocal axes of the conventional cell.", "The remaining notes are on the crystal's structure and ground state.", "In our tests on five chlorides and bromides, the gap in r²SCAN with a U was up to 1.5 eV too narrow. We have tested no fluoride, whose gap may be several eV too narrow.", "r²SCAN+U can choose the wrong magnetic order, or give one to a crystal that really has none."], "caution": "Some of these results are doubtful; see the notes after them.", "values": {"refractive_index_at_long_wavelengths": 2.38, "electronic_permittivity": 5.64, "refractive_index_at_589_nm": 2.44, "refractive_index_at_589_nm_by_polarisation": {"along a": 2.03, "along b": 2.0, "along c": 3.15}, "birefringence_at_long_wavelengths": 0.238, "birefringence_at_589_nm": 1.155, "abbe_number": null, "onset_of_direct_absorption_at_1_per_μm_eV": 1.28, "onset_above_band_gap_eV": 0.03, "onset_of_direct_absorption_at_10_per_μm_eV": 1.45, "direct_absorption_at_589_nm_per_μm": 19, "efficiency_of_an_ideal_solar_cell_0.5_μm_thick_by_direct_absorption_percent": 31.9}, "structure": {"cell": {"a": 9.683, "b": 4.693, "c": 4.591}, "sites": [["Mn", "2a", 0, 0.2449, 0], ["Mn", "4b", 0.1742, 0.7087, 0.4646], ["O", "4b", 0.1712, 0.4426, 0.1576], ["F", "2a", 0, 0.5085, 0.6491], ["F", "2a", 0, 0.8991, 0.2861], ["F", "4b", 0.1605, 0.0145, 0.7583]], "relaxed_in": "r²SCAN+U (U = 1.7 eV on Mn)", "starting_structure": "a calculated one from the Materials Project"}, "ground_state": {"method": "r²SCAN+U", "program": "dft", "energy_above_hull_meV_per_atom": 44, "magnetic_order": "ferromagnetic"}, "notes_on_the_results": {"notes": ["Every transition is moved up by 0.92 eV, which makes the least direct gap 1.27 eV, as in HSE06. That is also its band gap, to within 0.02 eV.", "The transition across r²SCAN+U's least direct gap, at a point near k = (0.25, 0, 0), is weak: its Kane energy 2|p|²/m is 0.03 eV, as a mean over polarisations (0.07 along a, 0.00 along b and 0.00 along c). No transition at that point up to 3.0 eV higher has a mean Kane energy of 1 eV.", "Some polarisation reaches 1 per μm at 1.27 eV, and at 1.41 eV all of them do, a spread of 0.14 eV. By axis, it is first reached at 1.27 eV along a, 1.32 eV along b and 1.41 eV along c.", "Up to 8 eV, the mean ε₂, smoothed by 0.1 eV, has peaks of 5.7 at 1.6 eV, 6.1 at 2.4 eV, 1.4 at 5.1 eV and 2.1 at 6.8 eV.", "Light of 589 nm lies above the direct gap, so the index there is the real part of a complex one, which we haven't tested and which can change fast with the wavelength. The mean index doesn't rise from 656 nm to 486, where it is 2.35 and 1.87, so it has no Abbe number.", "Sunlight (AM1.5G) offers 37.4 mA/cm² above the band gap of 1.25 eV, of which a film 500 nm thick on a mirror, with no reflection at its front, absorbs 36.2. With only the radiative loss of a perfect absorber with that gap, a film's efficiency would be 31.9%. That is as uncertain as the absorption near the edge.", "The shift exceeds the gap that it corrects, so the strength of the absorption near the edge is uncertain. Where that absorption is strong, the index is uncertain too, even at long wavelengths. In a magnet one shift for all transitions is crude, and those within an ion's own shell, which colour many such crystals, are missing.", "The remaining notes are on the crystal's structure and ground state.", "Another structure of this formula, one from the Materials Project in space group P4_2/mnm, lies 14 meV per atom below the crystal."]}, "run_times": {"this_property": ["HSE06 single point with band energies (18 atoms, 75 k-points, bands at 13 k-points, spin-polarised): 2.4 min on 16 vCPUs (Intel Xeon).", "r²SCAN+U single point with independent-particle optics (18 atoms, 180 k-points, 90-point k-mesh for the optics, 177 bands, k·p interpolation between the k-points, spin-polarised): 31 s on 16 vCPUs (AMD EPYC).", "r²SCAN+U single point with independent-particle optics (18 atoms, 180 k-points, 1 k-point for the optics, 51 empty bands, spin-polarised): 1.9 min on 16 vCPUs (Intel Xeon).", "Together these used 77 vCPU-minutes."]}}